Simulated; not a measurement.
{"subject": "A step of wet etching: the Si–Si bond of SiH₂(SiH₃)–SiH₃, attacked in water by H₂O₂, as an oxidant, with 6 further water molecules", "context": "The cluster is a free molecule that stands for one site of silicon, with no lattice to hold it. The etchant is met in peroxide baths. Clusters and etchants are crossed systematically, so this needn't be a workable etch, and one step's rate isn't a film's etch rate.", "cluster_smiles": "[SiH3][SiH2:1][SiH3:2]", "etchant_smiles": "[OH:3][OH:4]", "numbered_atoms": "1 is the centre, 2 leaves it, and 3 or an atom like it attacks, and parts from 4. Protons on N, O, S and halogens are free to move, so the names are of the starting forms.", "total_charge": 0, "method": {"search": "A learned potential (OrbMol-v2), with a correction for the solvent that we fitted to DFT, searched at random for the complexes, intermediates and saddles, with protons passing directly or by way of the other molecules. It kept only paths on which the named etchant breaks the named bond, though a water may bind the centre too, and which leave the cluster's other bonds whole. So an attack by another of the molecules, on another bond or on a capping group may be faster. Most of that search ran on a quicker network that we taught to copy the potential, which then refined the lowest. All structures are closed shells, so no path by way of radicals, or of the solid's own electrons and holes, was searched.", "structures_and_vibrations": "B3LYP-D4 in PySCF, in a C-PCM continuum of water with SMD's radii (but at least 2 Å for metals), then converged the lowest candidates, followed each saddle downhill to both its ends by relaxations in short steps, and gave the vibrations, by differences of its forces. Its basis is def2-SVP on H to F, and def2-TZVP on heavier atoms without the main groups' f functions, with diffuse functions on N, chalcogens and halogens. Every structure, vibration and energy here is from DFT or beyond. ", "energies": "Final energies are single points by PySCF, in the def2-TZVPD basis with density fitting, in SMD's continuum of water at 25 °C, with SMD18's radii for Br and I and at least 2 Å for each metal. Elements past Kr have def2's scalar-relativistic core potentials, and there is no other relativity, no spin–orbit coupling and no counterpoise correction. The second continuum is C-PCM, with 1.2 times the van der Waals radii (1.32 Å for H, and at least 2.4 Å for metals) and no surface tensions. The values in a vacuum are on the same structures. There most ions with two or more negative charges don't bind their last electrons, which only the basis holds in. CCSD(T) is a composite estimate of its basis limit in a vacuum, with ωB97M-V's solvation energy added: Hartree–Fock in quadruple zeta, MP2's correlation extrapolated from triple and quadruple zeta (both by PySCF), and Psi4's DLPNO-CCSD(T) less its local MP2 in triple zeta, with its normal cut-offs, but for a tight one on pairs and looser ones on triples. The bases are jun-cc-pV(n+d)Z for H, B to F and Al to Cl, cc-pwCVnZ for the d block, and aug-cc-pwCVnZ less its highest diffuse shell for the heavier p block, with core potentials from Cu on. The d block's outer cores and the heavier p block's d shells are correlated, and other cores are frozen. On 14 small reactions of ours, the local approximation was 0.014 eV (0.6% of their mean size) from canonical CCSD(T) on average, and at most 0.04 eV (3%), and bound every complex a little too weakly.", "charges_and_bond_orders": "Charges, Wiberg's bond orders (both in intrinsic atomic orbitals) and frontier levels are ωB97M-V's in SMD. Atoms are numbered by their lines in that point's own structure, and angles are in degrees.", "free_energies": "A free energy adds to each method's energy the zero-point and thermal terms of a rigid rotor and harmonic oscillator, with Grimme's free-rotor entropy for soft modes, at 1 mol/L. Each state is the lowest arrangement that was found for it, with no symmetry number or entropy of conformers, so values are for one bond. Changes of conformer and of hydrogen bonds, the moves of protons away from an intermediate's centre or within the reactants' and products' complexes, and a metal's uptake of water are all taken to be fast.", "barriers_and_rates": "The barrier is the largest rise in free energy along the path, from the separate reactants, their complex, or any intermediate that is reached before that rise's top. B3LYP-D4, with estimated thermal terms, judges which minima off the path are so reached. But where such a minimum seemed deep enough to raise the barrier, and its way in lay within about 30 kJ/mol of that top, ωB97M-V at 25 °C settles it for all methods. Every method's barrier is along the path that is lowest by ωB97M-V, which needn't be its own lowest. Rates are Eyring's, with no tunnelling or recrossing. The continuum is that of pure water at 25 °C at every temperature, which is a rough stand-in for a hot or concentrated bath, and its own entropy is counted in the energy. Bringing molecules together costs a gas's entropy here, so a barrier from the separate reactants probably grows too fast with temperature, by roughly 15 kJ/mol in 100 K, and these rates give no reliable activation energy."}, "known_errors": "These calculations missed their check against measurements, in every method. On 31 measured rates of molecules in water, ωB97M-V's barriers are 13 kJ/mol (17%) off on average, which is over a hundredfold in rate. It orders 49 of 53 clearly different pairs of molecules' rates rightly, but its differences are about as far off as the measured ones are large. Against 19 etch rates of Si, Ge and their compounds, each taken as one site's barrier, it's 27 kJ/mol (30%) off, and orders only 16 of 21 clear pairs rightly, so it doesn't predict selectivities. Its 22 activation energies are 30 kJ/mol (51%) too low on average. No molecule tested an oxidation, fluoride's attack on Si, or any bond of Si or Ge but Si–O, and nothing tested HfO₂, ZrO₂, a low-k film or any III–V compound but AlN. For Si–Si and Si–H bonds, ωB97M-V's barriers are 4 kJ/mol (5%) off on average against five etch rates of silicon, in baths with no oxidant. In our oxidations by peroxides, ωB97M-V is on average 14 kJ/mol (about 12% of the barrier) above CCSD(T) at 100 highest saddles whose O–O is over 1.7 Å, by up to 49, but on average level with it at 292 shorter ones. So a barrier with a long O–O is probably too high, and its choice between two mechanisms with unlike O–O lengths is unreliable. The products' complex is the lowest oxidised form that was found, which may lie further steps beyond the last saddle. In our own tests, three new searches in place of the one, with an earlier and less thorough way of following them up, moved 102 barriers by 4 kJ/mol (6%) on average, 13 of them by over 10, and by at most 26. Converging and vibrating the structures again in a triple-zeta basis on every atom moved 21 smaller cases' barriers by 1.2 kJ/mol (1.4%) on average, and by at most 4. The forces leave out the grid's response. Adding it, on a finer grid, moved 34 structures' free energies by 0.3 kJ/mol on average (0.4% of a typical barrier), and by at most 3.", "separate_reactants": {"about": "The zero of every level is the cluster alone at 1 mol/L, and the etchant together with its waters at 1 mol/L, each in the continuum.", "cluster": {"centre": "Si2", "centre's_charge": 0.2, "centre's_neighbours": [{"atoms": "Si2–Si3", "group": "SiH₃, which leaves", "length_ang": 2.348, "bond_order": 1.01, "charge": 0.4}, {"atoms": "Si2–Si1", "group": "SiH₃", "length_ang": 2.347, "bond_order": 1.01, "charge": 0.4, "angle_from_the_leaving_atom": 111}, {"atoms": "Si2–H7", "group": "H", "length_ang": 1.489, "bond_order": 0.96, "charge": -0.11, "angle_from_the_leaving_atom": 110}, {"atoms": "Si2–H8", "group": "H", "length_ang": 1.489, "bond_order": 0.96, "charge": -0.11, "angle_from_the_leaving_atom": 110}], "highest_filled_eV": -9.796, "lowest_empty_eV": 1.121}, "etchant_with_its_waters": {"molecules": "H₂O₂ + 6 H₂O", "highest_filled_eV": -10.468}}, "mechanism": "oxidation in several steps", "lowest_path_found": [{"point": "the reactants' complex", "molecules": "Si₃H₈ + H₂O₂ + 6 H₂O", "free_energy_at_25_C_kJ_per_mol": {"ωB97M-V": 29.2, "PBE0-D3(BJ)": 28.1, "r²SCAN-D4": 28.8, "LC-ωPBE-D3(BJ)": 28.0, "ωB97M-V in C-PCM": 37.2}, "energy_without_thermal_terms_by_ωB97M-V_kJ_per_mol": -21.7, "centre": "Si2", "centre's_charge": 0.19, "centre's_neighbours": [{"atoms": "Si2–Si3", "group": "SiH₃, which leaves", "length_ang": 2.348, "bond_order": 1.01, "charge": 0.4}, {"atoms": "Si2–Si1", "group": "SiH₃", "length_ang": 2.348, "bond_order": 1.01, "charge": 0.4, "angle_from_the_leaving_atom": 110}, {"atoms": "Si2–H15", "group": "H", "length_ang": 1.486, "bond_order": 0.96, "charge": -0.12, "angle_from_the_leaving_atom": 111}, {"atoms": "Si2–H16", "group": "H", "length_ang": 1.49, "bond_order": 0.96, "charge": -0.11, "angle_from_the_leaving_atom": 109}]}, {"point": "saddle 1", "what": "Between the two ends of its descents, Si3–O5 forms.", "unstable_mode_per_cm": "53i", "that_mode_mostly_changes": ["Si3–O5"], "free_energy_at_25_C_kJ_per_mol": {"ωB97M-V": 94.1, "PBE0-D3(BJ)": 87.1, "r²SCAN-D4": 78.3, "LC-ωPBE-D3(BJ)": 94.9, "ωB97M-V in C-PCM": 101.5}, "energy_without_thermal_terms_by_ωB97M-V_kJ_per_mol": 38.3, "centre": "Si2", "centre's_charge": 0.17, "centre's_neighbours": [{"atoms": "Si2–Si3", "group": "SiH₃(O), which leaves", "length_ang": 2.352, "bond_order": 0.97, "charge": 0.46}, {"atoms": "Si2–Si1", "group": "SiH₃", "length_ang": 2.348, "bond_order": 1.01, "charge": 0.39, "angle_from_the_leaving_atom": 108}, {"atoms": "Si2–H15", "group": "H", "length_ang": 1.492, "bond_order": 0.96, "charge": -0.12, "angle_from_the_leaving_atom": 109}, {"atoms": "Si2–H16", "group": "H", "length_ang": 1.489, "bond_order": 0.95, "charge": -0.12, "angle_from_the_leaving_atom": 116}], "other_changing_bonds": [{"atoms": "Si3–O5", "length_ang": 2.23, "bond_order": 0.19}]}, {"point": "intermediate 1", "what": "an intermediate with the bond whole", "molecules": "Si₃H₉O₂⁻ + H₃O⁺ + 5 H₂O", "free_energy_at_25_C_kJ_per_mol": {"ωB97M-V": 92.1, "PBE0-D3(BJ)": 85.4, "r²SCAN-D4": 76.3, "LC-ωPBE-D3(BJ)": 93.8, "ωB97M-V in C-PCM": 100.0}, "energy_without_thermal_terms_by_ωB97M-V_kJ_per_mol": 35.0, "centre": "Si2", "centre's_charge": 0.16, "centre's_neighbours": [{"atoms": "Si2–Si3", "group": "SiH₃(O), which leaves", "length_ang": 2.36, "bond_order": 0.95, "charge": 0.49}, {"atoms": "Si2–Si1", "group": "SiH₃", "length_ang": 2.348, "bond_order": 1.01, "charge": 0.39, "angle_from_the_leaving_atom": 108}, {"atoms": "Si2–H15", "group": "H", "length_ang": 1.492, "bond_order": 0.96, "charge": -0.12, "angle_from_the_leaving_atom": 109}, {"atoms": "Si2–H16", "group": "H", "length_ang": 1.491, "bond_order": 0.95, "charge": -0.13, "angle_from_the_leaving_atom": 118}]}, {"point": "saddle 2", "what": "Between the two ends of its descents, Si2–O5 forms, Si2–Si3 breaks, O4–O5 breaks and H29 moves from O9 to O4.", "unstable_mode_per_cm": "553i", "that_mode_mostly_changes": ["O4–O5", "Si2–O5"], "free_energy_at_25_C_kJ_per_mol": {"ωB97M-V": 123.3, "PBE0-D3(BJ)": 107.2, "r²SCAN-D4": 72.2, "LC-ωPBE-D3(BJ)": 144.3, "ωB97M-V in C-PCM": 133.5}, "energy_without_thermal_terms_by_ωB97M-V_kJ_per_mol": 69.3, "centre": "Si2", "centre's_charge": 0.15, "centre's_neighbours": [{"atoms": "Si2–Si3", "group": "SiH₃(O), which leaves", "length_ang": 2.462, "bond_order": 0.71, "charge": 0.65}, {"atoms": "Si2–Si1", "group": "SiH₃", "length_ang": 2.349, "bond_order": 1.0, "charge": 0.39, "angle_from_the_leaving_atom": 104}, {"atoms": "Si2–O5", "group": "O(O)(Si)", "length_ang": 2.602, "bond_order": 0.17, "charge": -0.56, "hydrogen_bonds_accepted": 2, "angle_from_the_leaving_atom": 42}, {"atoms": "Si2–H15", "group": "H", "length_ang": 1.489, "bond_order": 0.94, "charge": -0.13, "angle_from_the_leaving_atom": 127}, {"atoms": "Si2–H16", "group": "H", "length_ang": 1.494, "bond_order": 0.95, "charge": -0.12, "angle_from_the_leaving_atom": 103}], "other_changing_bonds": [{"atoms": "Si3–O5", "length_ang": 1.808, "bond_order": 0.45}, {"atoms": "O4–O5", "length_ang": 1.657, "bond_order": 0.77}, {"atoms": "O4–H29", "length_ang": 1.525, "bond_order": 0.19}, {"atoms": "O9–H29", "length_ang": 1.033, "bond_order": 0.65}]}, {"point": "the products' complex", "molecules": "Si₃H₈O + 7 H₂O", "free_energy_at_25_C_kJ_per_mol": {"ωB97M-V": -463.5, "PBE0-D3(BJ)": -434.1, "r²SCAN-D4": -447.2, "LC-ωPBE-D3(BJ)": -453.0, "ωB97M-V in C-PCM": -463.9}, "energy_without_thermal_terms_by_ωB97M-V_kJ_per_mol": -515.1, "centre": "Si2", "centre's_charge": 0.83, "centre's_neighbours": [{"atoms": "Si2–Si3", "group": "SiH₃(O), which leaves", "length_ang": 3.12, "bond_order": 0, "charge": 1.01}, {"atoms": "Si2–Si1", "group": "SiH₃", "length_ang": 2.352, "bond_order": 0.97, "charge": 0.35}, {"atoms": "Si2–O4", "group": "O(Si)", "length_ang": 1.665, "bond_order": 0.71, "charge": -1.0, "hydrogen_bonds_accepted": 1}, {"atoms": "Si2–H15", "group": "H", "length_ang": 1.487, "bond_order": 0.92, "charge": -0.16}, {"atoms": "Si2–H16", "group": "H", "length_ang": 1.479, "bond_order": 0.91, "charge": -0.16}]}], "barrier": {"at_25_C_kJ_per_mol": {"ωB97M-V": 123.3, "PBE0-D3(BJ)": 107.2, "r²SCAN-D4": 78.3, "LC-ωPBE-D3(BJ)": 144.3, "ωB97M-V in C-PCM": 133.5}, "range_over_the_methods_kJ_per_mol": 66.0, "that_range_as_percent_of_ωB97M-V's_barrier": 54, "by_ωB97M-V_it_runs": "from the separate reactants to saddle 2", "its_parts_by_ωB97M-V_kJ_per_mol": {"energy_in_a_vacuum": 75.8, "the_continuum": -6.5, "zero_point_energy": 0.3, "thermal_enthalpy": -1.5, "minus_T_times_entropy": 55.2}, "the_same_rise_by_the_structures'_B3LYP-D4_kJ_per_mol": 117.4}, "rates": [{"celsius": 25, "barrier_by_ωB97M-V_kJ_per_mol": 123.3, "log10_of_the_rate_per_second_with_1_mol_per_L_of_etchant": {"ωB97M-V": -8.8, "PBE0-D3(BJ)": -6.0, "r²SCAN-D4": -0.9, "LC-ωPBE-D3(BJ)": -12.5, "ωB97M-V in C-PCM": -10.6}, "log10_of_the_dilute_rate_constant_from_the_separate_reactants_by_ωB97M-V_L_per_mol_s": -8.8}, {"celsius": 80, "barrier_by_ωB97M-V_kJ_per_mol": 133.9, "log10_of_the_rate_per_second_with_1_mol_per_L_of_etchant": {"ωB97M-V": -6.9, "PBE0-D3(BJ)": -4.6, "r²SCAN-D4": -0.3, "LC-ωPBE-D3(BJ)": -10.0, "ωB97M-V in C-PCM": -8.4}}], "net_reaction": {"about": "That bond's reaction with the neutral reagent, between separate molecules in the continuum with no explicit water, each at 1 mol/L but for water, which is pure. The path's own products may differ from these, as by taking up water. Against eight measured equilibria, ωB97M-V's net reactions are 28 kJ/mol (109%) too favourable for the four in which HF replaces a borate's OH, and 6 (47%) off on average for the rest.", "smiles": "OO + [SiH3][SiH2][SiH3] >> O + [SiH3]O[SiH2][SiH3]", "free_energy_at_25_C_kJ_per_mol": {"ωB97M-V": -490.0, "PBE0-D3(BJ)": -463.2, "r²SCAN-D4": -476.5, "LC-ωPBE-D3(BJ)": -479.0, "CCSD(T)": -498.5, "ωB97M-V in C-PCM": -492.0}, "energy_without_thermal_terms_by_ωB97M-V_kJ_per_mol": -505.6}, "other_saddles_or_held_points": {"about": "These are the structures' own B3LYP-D4 energies, with no thermal terms, above the reactants' complex. None is on the paths above.", "list": [{"between": ["the reactants' complex", "an adduct"], "is_a_saddle": true, "energy_kJ_per_mol": 69.2, "changing_bonds_ang": ["Si–O 2.19"]}, {"between": ["the products' complex", "an adduct"], "is_a_saddle": true, "energy_kJ_per_mol": 106.3, "changing_bonds_ang": ["Si–Si 2.45", "Si–O 2.52", "O–O 1.66", "O–H 1.03", "O–H 1.53"]}]}, "starts_in_the_search": 8167, "series": ["Si–SiH₃, with H or SiH₃ on the centre, in which what changes is the number of SiH₃ groups on the centre", "Si(SiH₃)–SiH₃, with H or OH on the centre, in which what changes is the number of OH groups on the centre", "Si(SiH₃)–SiH₃, with H or F on the centre, in which what changes is the number of F groups on the centre", "MH₂ with two M′H₃ groups, one of which leaves, in which what changes is the elements M and M′", "SiH₂(SiH₃)–SiH₃ with each etchant"], "structures_ang": {"the separate cluster": ["Si 0.111 -1.782 0.814", "Si -0.860 0.305 0.353", "Si 0.521 1.559 -1.073", "H 0.327 -2.533 -0.451", "H 1.427 -1.596 1.481", "H -0.759 -2.597 1.703", "H -2.189 0.105 -0.289", "H -1.071 1.049 1.626", "H -0.070 2.893 -1.359", "H 0.709 0.839 -2.360", "H 1.854 1.757 -0.445"], "the reactants' complex": ["Si 2.597 -0.962 -2.652", "Si 0.527 -1.927 -2.108", "Si -1.196 -0.855 -3.288", "O -2.052 0.271 0.009", "O -2.932 1.039 0.854", "O 0.111 -0.636 3.067", "O 2.075 -0.022 1.307", "O -1.340 1.730 2.872", "O 0.392 1.439 -0.295", "O 0.476 3.410 1.605", "O -1.726 -1.910 1.500", "H 3.693 -1.525 -1.819", "H 2.553 0.508 -2.438", "H 2.915 -1.217 -4.082", "H 0.294 -1.840 -0.643", "H 0.549 -3.369 -2.482", "H -1.143 0.614 -3.071", "H -2.535 -1.354 -2.882", "H -1.021 -1.115 -4.742", "H -1.038 -1.558 2.118", "H -2.331 1.329 1.607", "H 0.467 -0.981 3.900", "H 0.894 -0.457 2.482", "H 2.382 -0.821 0.854", "H 1.530 0.463 0.640", "H -0.696 2.380 2.505", "H -0.811 0.915 3.034", "H -0.508 1.029 -0.227", "H 0.551 1.584 -1.239", "H 0.480 2.807 0.823", "H 0.066 4.230 1.291", "H -1.949 -0.593 0.508", "H -1.276 -2.603 0.991"], "saddle 1": ["Si 0.437 -3.626 1.765", "Si 1.474 -1.533 2.007", "Si 2.775 -1.132 0.089", "O 1.416 0.996 -1.623", "O 1.157 0.338 -0.350", "O -1.188 -0.782 -0.716", "O -2.746 0.712 0.906", "O 0.832 2.362 1.257", "O -0.824 2.536 -2.113", "O -1.473 2.876 0.319", "O -2.422 0.428 -2.827", "H -0.325 -4.033 2.977", "H -0.514 -3.594 0.619", "H 1.448 -4.681 1.483", "H 2.365 -1.602 3.202", "H 0.417 -0.527 2.305", "H 2.315 -1.717 -1.198", "H 3.873 -2.142 0.430", "H 3.611 0.094 -0.024", "H -1.991 -0.133 -2.135", "H -1.436 1.844 -2.468", "H -1.097 -1.741 -0.615", "H -0.264 -0.388 -0.589", "H -3.659 0.685 0.580", "H -2.241 0.068 0.343", "H 0.816 2.040 2.171", "H 1.003 1.543 0.680", "H -1.259 2.779 -0.697", "H 0.030 2.055 -1.987", "H -0.557 2.722 0.781", "H -2.041 2.059 0.563", "H 2.251 1.473 -1.461", "H -2.183 0.020 -3.673"], "intermediate 1": ["Si 0.430 -3.625 1.706", "Si 1.373 -1.492 1.976", "Si 2.680 -1.037 0.064", "O 1.434 1.034 -1.622", "O 1.171 0.340 -0.368", "O -1.189 -0.799 -0.817", "O -2.812 0.648 0.786", "O 0.791 2.373 1.268", "O -0.839 2.547 -2.112", "O -1.528 2.834 0.310", "O -2.412 0.456 -2.914", "H 1.480 -4.628 1.379", "H -0.290 -4.100 2.920", "H -0.545 -3.610 0.579", "H 2.263 -1.538 3.172", "H 0.265 -0.547 2.294", "H 2.305 -1.670 -1.232", "H 3.759 -2.063 0.468", "H 3.581 0.151 -0.023", "H -1.986 -0.120 -2.233", "H -1.441 1.860 -2.498", "H -1.093 -1.760 -0.745", "H -0.277 -0.408 -0.663", "H -2.252 0.010 0.270", "H -2.734 0.373 1.712", "H 0.783 2.057 2.185", "H 0.984 1.562 0.702", "H -1.299 2.754 -0.706", "H 0.016 2.070 -1.985", "H -0.617 2.702 0.780", "H -2.077 1.999 0.539", "H 2.234 1.554 -1.423", "H -2.155 0.075 -3.768"], "saddle 2": ["Si -0.078 -3.490 1.759", "Si 0.913 -1.363 1.863", "Si 2.469 -1.343 -0.045", "O 1.524 0.891 -1.697", "O 1.303 0.013 -0.310", "O -1.240 -0.814 -1.017", "O -2.687 0.582 0.873", "O 1.300 2.208 1.394", "O -0.471 2.477 -1.900", "O -1.205 2.855 0.487", "O -2.160 0.834 -2.959", "H -1.040 -3.546 0.623", "H 0.944 -4.549 1.541", "H -0.828 -3.831 3.001", "H -0.172 -0.381 2.132", "H 1.821 -1.327 3.049", "H 2.140 -2.100 -1.289", "H 3.143 -2.495 0.725", "H 3.688 -0.488 -0.201", "H -1.931 0.118 -2.314", "H -1.184 1.909 -2.359", "H -1.249 -1.782 -1.056", "H -0.309 -0.556 -0.803", "H -2.211 -0.006 0.238", "H -2.492 0.207 1.746", "H 1.374 1.427 0.797", "H 1.954 2.843 1.062", "H -0.810 2.665 -0.926", "H 0.354 1.863 -1.802", "H -0.336 2.686 0.930", "H -1.761 2.060 0.695", "H 2.325 1.384 -1.446", "H -3.090 1.050 -2.789"], "the products' complex": ["Si -1.307 0.003 -3.218", "Si -1.407 0.484 -0.918", "Si 0.329 3.060 -1.204", "O -0.683 1.933 -0.536", "O 1.124 -2.492 1.326", "O -2.015 -0.096 3.237", "O 1.950 0.156 1.588", "O 1.942 0.176 -1.168", "O 1.189 -2.434 -1.470", "O -0.152 1.680 2.322", "O -1.461 -2.544 2.154", "H 0.083 -0.126 -3.720", "H -1.995 1.069 -3.995", "H -2.022 -1.281 -3.450", "H -2.832 0.598 -0.509", "H -0.789 -0.588 -0.108", "H 0.629 2.701 -2.610", "H -0.366 4.369 -1.169", "H 1.571 3.147 -0.406", "H -0.523 -2.532 1.823", "H 1.445 -1.576 1.491", "H -1.842 -0.983 2.825", "H -2.906 0.146 2.945", "H 2.737 0.396 2.100", "H 1.213 0.735 1.924", "H 2.789 0.488 -1.519", "H 2.026 0.240 -0.187", "H 1.144 -2.575 0.345", "H 1.516 -1.499 -1.463", "H -0.846 1.055 2.654", "H -0.444 1.922 1.424", "H -2.003 -2.680 1.362", "H 1.906 -2.950 -1.869"]}, "run_times": ["search by a learned potential (OrbMol-v2) plus a model of solvation (33 atoms): 939 s on 32 vCPUs (AMD EPYC).", "convergence of saddles, with the descents to their ends, by B3LYP-D4 in C-PCM water, in PySCF, 5 runs (33 atoms): 612 to 3,780 s each on 16 vCPUs (AMD EPYC, Intel Xeon).", "relaxation of the lowest candidates by B3LYP-D4 in C-PCM water, in PySCF, 3 runs (33 atoms): 594 to 720 s each on 16 vCPUs (AMD EPYC, Intel Xeon).", "vibrations by B3LYP-D4 in C-PCM water, in PySCF, 5 runs (33 atoms): 847 to 1,143 s each on 32 vCPUs (AMD EPYC, Intel Xeon).", "def2-TZVPD single points in PySCF, in four functionals in SMD water, and in ωB97M-V also in C-PCM and a vacuum, 8 runs (33 atoms): 684 to 1,017 s each on 8 vCPUs (AMD EPYC).", "search by a learned potential (OrbMol-v2) plus a model of solvation, 3 runs (11 to 22 atoms): 46 to 848 s each on 16 vCPUs (AMD EPYC).", "relaxation of the lowest candidates by B3LYP-D4 in C-PCM water, in PySCF, 4 runs (3 to 12 atoms): 17 to 123 s each on 4 vCPUs (AMD EPYC).", "vibrations by B3LYP-D4 in C-PCM water, in PySCF, 4 runs (3 to 12 atoms): 7 to 183 s each on 4 vCPUs (AMD EPYC).", "relaxation of the lowest candidates by B3LYP-D4 in C-PCM water, in PySCF (22 atoms): 221 s on 8 vCPUs (AMD EPYC).", "vibrations by B3LYP-D4 in C-PCM water, in PySCF (22 atoms): 332 s on 16 vCPUs (AMD EPYC).", "search by a learned potential (OrbMol-v2) plus a model of solvation, 2 runs (3 to 4 atoms): 10 to 60 s each on 4 vCPUs (AMD EPYC).", "def2-TZVPD single points in PySCF, in four functionals in SMD water, and in ωB97M-V also in C-PCM and a vacuum, 5 runs (3 to 22 atoms): 18 to 386 s each on 4 vCPUs (AMD EPYC, Intel Xeon)."]}